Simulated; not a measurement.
{"fragment": "Al(CH3)3", "formula": "AlC3H9", "covered_by": "(EtCp)*, 2 in the cell, or 1.2 a nm²", "abbreviations": {"EtCp": "ethylcyclopentadienyl, C7H9"}, "face": "RuAl(100)", "about": "Part of a network of reactions for the thermal atomic layer deposition of RuAl on itself. The slab was cut from the crystal at rev-vdW-DF2's lattice (a = 2.993 Å), and is 8.8 Å thick, with its lowest 57% of atoms held and Al outermost. In rev-vdW-DF2 it had the lowest surface energy of 8 endings of 5 low-index faces that aren't polar, each in its smallest cell, at chemical potentials midway between those of the film's equilibria with its two neighbouring solids. In rev-vdW-DF2's tests of this slab with Cl, CO and an adatom, a finer k-mesh than the energies' moved an energy of adsorption by up to 0.02 eV (0.9%), a wider cell (where the site was the same) by 0.02 eV (0.9%), and more held layers by 0.02 eV (1.2%), where the percentages are of those energies' mean size.", "method": "Plane-wave PAW DFT in our DFT code. rev-vdW-DF2 made the structures and vibrations, from starts that learned potentials proposed, and r²SCAN+rVV10, optB88-vdW and RPBE are single points on those structures. optB88-vdW is close kin to rev-vdW-DF2, so their agreement shows little. RPBE has no dispersion, so it binds large fragments too weakly, to the slab and to each other. A star marks what is adsorbed. Energies are electronic, with no zero-point energy unless they say so. PET-MAD ran with D3 dispersion. The slab is Al72Ru54, with its lowest 72 atoms held, in a cell of 1.61 nm² by 30 Å, with a dipole correction. Its k-mesh is 2×2 shifted for structures and 3×3 for energies, which are extrapolated from a Gaussian smearing of 0.2 eV. Each energy had a search for lower electronic states. rev-vdW-DF2's also tested for a magnet, and the other methods have spin only where it found one. In a bond or a structure the slab's atoms are marked (s) and the layer's (l), and z is from the slab's highest atom under the layer alone. Atoms count as bonded within 1.22 times the sum of their covalent radii plus 0.1 Å, and hollows of different stacking aren't told apart. Wavenumbers are with the slab held still, so by the reduced mass the stretch of a bond to one of its atoms is too low, by up to about half where that atom is much the lighter. The layer is held still too, so the stretch of a heavy atom's bond to one of its light atoms can be several times too low. The layer's copies are spectators, and whatever the equation names is added to them. Every structure has that same count, which stay whole on the slab but are arranged anew, and its energy is taken against the layer alone, as its own search arranged it, which needn't be the lowest way. What is added can squeeze the spectators into the rest of a small cell, which can cost more than on a wide face at this coverage. Only a metal atom that is added, bare or in a complex, may bond to spectators, and not if one of its ligands is their like. Any other bond to one counts as another species, and so as another step. Whether such a layer would form, or last at a process's temperature, isn't tested here.", "the_layer_alone_in_rev-vdW-DF2": {"copies_by_their_bonds": {"C to 1 Al (×2)": 2}}, "known_errors": ["Against 9 binding energies of H, O and small molecules on Ru, Rh and Ir, derived from measurements, the mean absolute error was 0.33 eV (29% of the mean size) in rev-vdW-DF2, 0.49 (43%) in r²SCAN+rVV10, 0.33 (29%) in optB88-vdW and 0.29 (25%) in RPBE. In rev-vdW-DF2, all of them were too strong. RPBE's error is mostly that of NH₃ and two alkanes, which it binds too weakly or not at all. In rev-vdW-DF2, 7 differences between them of over 0.2 eV (0.61 on average) were 25% off, and 100% had the right sign. So rev-vdW-DF2 missed our pass mark (0.2 eV and 25%, with differences under 50% off and 85% right in sign). Trends between faces are barely tested. No measured case had a halogen, a precursor or a large ligand, or was on Mo or a compound.", "In all 26 whole reactions that were checked against tabulated enthalpies (of metal halides, carbonyls and RuO₄), all four methods put the way from the gaseous precursor to the film too far uphill, by a mean 1.6 to 1.9 eV a molecule (47% to 57% of the mean size). Their spread doesn't show this error, and how it's shared among the steps is unknown.", "That check is of clean faces. Among spectators only two values were checked, water's binding among O on Ru and CO's barrier to burning among O on Rh (with 0.44 of a layer, against the measured 0.5), and the mean absolute error was 0.18 eV (20% of the mean size) in rev-vdW-DF2, 0.33 (37%) in r²SCAN+rVV10, 0.18 (21%) in optB88-vdW and 0.27 (30%) in RPBE. These are too few for a pass.", "A lower arrangement may exist. A fragment that is no step's reactant has seldom had such a start.", "Of 161 random states and tops on covered faces, a search twice as long from another seed found one lower by over 0.1 eV for 29 (18%), by 1.12 eV at most, and only a higher one for 25. It found one for 1 of the 2 that had none.", "In 14 random cases with no spin in the narrower cells, VASP's r²SCAN+rVV10 gave the saddles' heights over their two ends within 0.008 eV of this program's on average (1.0% of their mean size), and 0.04 eV at worst."], "search": "The learned potential PET-MAD relaxed 56 starts, and then 32 changes to the lowest. The starts brought the free molecule down onto the layer or into a hole in it, or took its poses from the clean face, so a lower form may lie behind a barrier. Another learned potential relaxed the lowest again. DFT relaxed 6 of the proposed structures.", "reaction": "Al(CH3)3(g) → Al(CH3)3*", "its_energy_eV": {"covered": {"rev-vdW-DF2": -1.45, "r²SCAN+rVV10": -1.46, "optB88-vdW": -1.48, "RPBE": -0.13, "range": "1.35 eV, 119% of their mean size (0.03 eV without RPBE)", "signs": "agree"}, "clean": {"rev-vdW-DF2": -1.49, "r²SCAN+rVV10": -1.71, "optB88-vdW": -1.47, "RPBE": -0.55}}, "rise_from_the_clean_face_eV": {"rev-vdW-DF2": 0.04, "r²SCAN+rVV10": 0.25, "optB88-vdW": -0.01, "RPBE": 0.41, "range": "0.42 eV, 237% of their mean size (0.26 eV without RPBE)", "signs": "too near zero to tell"}, "entrance": "PET-MAD pressed the molecule through the layer onto the slab and lifted it off in several ways, and DFT relaxed only the highest point of the lowest one or two, with the height of its centre held and springs that keep its bonds from stretching far, which can raise it. A point whose layer then moved by over 0.8 Å is passed over, so the easiest way in may be lower. It lay 6.0 Å from the slab, and at 0.35 eV against the free molecule in rev-vdW-DF2. It was still 1.5 Å above the layer there, so that energy probably comes from bending the molecule or rearranging the layer, which weren't told apart. It may be a real cost of getting ready to bind, or may be the search's. The layer moved by up to 0.4 Å in that relaxation, so a point further in may lie higher.", "in_rev-vdW-DF2": {"bonded": "Al to 4 Al and 1 Ru; C to 1 Al (×2)", "bonded_on_the_clean_face": "Al to 4 Al and 1 Ru; C to 1 Al (×2)", "bonds_to_the_slab_Å": {"Al1–Al(s)": [2.6, 2.62, 2.95, 3.02], "Al1–Ru(s)": [2.67], "C6–Al(s)": [2.32], "C10–Al(s)": [2.25]}, "own_bonds_Å": {"Al1–C2": 2.0, "Al1–C6": 2.12, "Al1–C10": 2.14}, "bader_charge_e": -0.33, "bader_charges_e": {"Al1": 2.11, "C2": -0.68, "C6": -0.84, "C10": -0.86}, "work_function_eV": {"the_layer_alone": 3.39, "with_it": 3.46}, "wavenumbers_cm-1": "79 98 112 130 154 160 171 183 216 235 251 310 433 445 524 560 587 607 654 658 673 1177 1194 1216 1374 1380 1384 1394 1396 1397 2886 2897 2912 2939 2956 2962 2988 2998 2998", "to_the_nearest_spectators_Å": ["H12–H(l) 2.15", "H3–H(l) 2.65"], "structure_Å": "Al1 0.00 0.00 1.58; C2 -1.19 -0.90 2.90; H3 -2.26 -0.62 2.77; H4 -0.91 -0.60 3.92; H5 -1.16 -2.00 2.86; C6 1.94 -0.41 2.30; H7 3.01 -0.36 1.99; H8 1.90 0.30 3.14; H9 1.82 -1.44 2.70; C10 -0.29 2.01 2.24; H11 0.36 1.80 3.12; H12 -0.01 3.05 1.99; H13 -1.33 2.04 2.60; Ru(s) -0.15 -0.21 -1.08; Al(s) 2.08 -0.23 0.00; Al(s) -2.38 -0.24 -0.14; Al(s) -0.16 -2.45 -0.17; Al(s) -0.18 2.05 0.00; H(l) -0.15 5.10 2.60; H(l) -4.06 1.31 2.62"}, "notes": ["Some of the clean face's values are from a cell of another width."], "run_times": ["a search for a fragment's layers with the learned potential PET-MAD (302 atoms): 15,722 s on 16 vCPUs (Intel Xeon).", "anneals by molecular dynamics, and relaxations with a learned potential, and not DFT (158 atoms): 149 s on one shared H100.", "relaxations with a learned potential, and not DFT, 2 runs (158 to 171 atoms): 2 to 3 s each on one shared H100.", "rev-vdW-DF2 relaxation of a slab in our DFT code, 11 runs (158 to 171 atoms): 259 to 2,601 s each on 16 vCPUs (AMD EPYC, Intel Xeon).", "rev-vdW-DF2 single point on a slab in our DFT code, with a search for lower electronic states, 6 runs (158 to 171 atoms): 59 to 847 s each on 16 vCPUs (AMD EPYC, Intel Xeon).", "a search for a fragment's poses with the learned potential PET-MAD (139 atoms): 931 s on 16 vCPUs (AMD EPYC).", "a search for a fragment's poses among spectators with the learned potential PET-MAD (171 atoms): 2,482 s on 16 vCPUs (Intel Xeon).", "r²SCAN+rVV10 single point on a slab in our DFT code, with a search for lower electronic states, 4 runs (158 to 171 atoms): 288 to 624 s each on 16 vCPUs (AMD EPYC, Intel Xeon).", "optB88-vdW single point on a slab in our DFT code, with a search for lower electronic states, 4 runs (158 to 171 atoms): 116 to 404 s each on 16 vCPUs (AMD EPYC, Intel Xeon).", "RPBE single point on a slab in our DFT code, with a search for lower electronic states, 4 runs (158 to 171 atoms): 80 to 378 s each on 16 vCPUs (AMD EPYC, Intel Xeon).", "rev-vdW-DF2 force constants of an adsorbate by finite differences in our DFT code, 3 runs (171 atoms): 687 to 1,462 s each on 16 vCPUs (AMD EPYC, Intel Xeon).", "rev-vdW-DF2 relaxation with a molecule's height held in our DFT code, with the learned potential PET-MAD choosing the steps, 2 runs (171 atoms): 196 to 853 s each on 16 vCPUs (AMD EPYC)."]}